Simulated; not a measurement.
{"formula": "Cu2ZnSiTeS3", "space_group": "Cm", "property": "point defect", "of": {"defect": "Si vacancy"}, "method": {"name": "r²SCAN supercell at one k-point, searched from several starting structures in PBEsol, corrected for its size, and set against HSE06's band edges", "program": "VASP 6.6.1, with our DFT code for the band edges and the permittivity, and pydefect 0.10.1 for the correction"}, "notes": ["Charges from +2 to −4 were calculated, in a supercell of 48 atoms whose images lie 10.1 Å apart. There, at one mean-value k-point, away from Γ, VASP relaxed 42 defect structures with PBEsol, and then, with r²SCAN, the best at each charge that the defect held. A relaxation stops, often at its first step in the second functional, once it is predicted to gain under 4 meV more in the first or 8 meV in the second, and that gain is counted. One that runs out of steps may have up to 50 meV left. The size correction (after Kumagai and Oba) uses a static permittivity of 9.5 to 10.7 by axis.", "The remaining notes are on the crystal's structure and ground state.", "r²SCAN puts Cu's and Ag's filled d levels too high, so such a compound's gap is typically 0.6 to 1.1 eV too narrow, and can close."], "caution": "Some of these results are doubtful; see the notes after them.", "values": {"host_band_gap_eV": 1.85, "stable_charges": [2, 1, -2, -3], "further_charges_may_be_stable": true, "transition_levels": [{"charges": "+2/+1", "above_valence_band_eV": 0.27, "below_conduction_band_eV": 1.57}, {"charges": "+1/-2", "above_valence_band_eV": null, "below_conduction_band_eV": null}, {"charges": "-2/-3", "above_valence_band_eV": null, "below_conduction_band_eV": null}], "formation_energy_with_fermi_level_at_valence_band_top_eV": {"+2": 2.64, "+1": 2.92, "0": 3.49, "-2": null, "-3": 6.16, "-4": 8.15}, "formation_energy_with_fermi_level_in_mid_gap_eV": null, "growth_for_these_energies": {"favours_the_defect": "most", "chemical_potentials_from_elements_at_0_K_eV": {"Si": -0.18}, "in_equilibrium_with": ["the phases into which the crystal would decompose, in its place", "solid Cu₄Si from our own calculations", "solid SiS₂ from the Materials Project", "solid ZnTe from the Materials Project", "solid Cu₃SiTe₄ from Alexandria", "solid Cu₂ZnSiS₄ from the Materials Project"]}, "unpaired_electrons": {"+2": 0, "+1": 1, "-2": 0, "-3": 1}, "capture_of_a_carrier": {"charge_before": 1, "captures": "electron", "zero_phonon_line_eV": 1.28, "relaxation_energy_eV": 0.49, "mean_phonon_energy_meV": 21, "huang_rhys_factor": 23.8, "classical_barrier_to_nonradiative_capture_eV": 0.31, "emission_peak_if_radiative_eV": 0.78, "emission_width_at_300_K_eV": 0.38}}, "structure": {"cell": {"a": 7.723, "b": 7.565, "c": 6.612, "beta": 124.77}, "sites": [["Cu", "4b", 0, 0.2187, 0], ["Zn", "2a", 0.4912, 0, 0.46], ["Si", "2a", 0.9632, 0, 0.4617], ["Te", "2a", 0.3554, 0, 0.7403], ["S", "2a", 0.8618, 0, 0.7052], ["S", "4b", 0.3581, 0.2681, 0.2246]], "relaxed_in": "r²SCAN", "starting_structure": "a calculated one from the Open Quantum Materials Database"}, "ground_state": {"method": "r²SCAN", "program": "our DFT code", "energy_above_hull_meV_per_atom": 50, "magnetic_order": "none"}, "notes_on_the_results": {"notes": ["Aligned by the mean electrostatic potential, HSE06's valence-band top lies 0.56 eV below r²SCAN's, and its conduction-band bottom 0.11 eV above r²SCAN's, whose gap is 1.18 eV with the supercell's settings. These values leave out spin–orbit coupling, which hardly changes the ground state's gap. Unless it is said below, a deep level stays put while those edges move, so its depth changes by that edge's shift.", "It isn't clear whether one of its orbitals shifts with a band edge from r²SCAN to HSE06, which leaves its acceptor level (between 0.55 and 0.89 eV above the valence-band top), its formation energy and its level (−2/−3) unsettled.", "At a charge of −3, with one unpaired electron, its 3 nearest S (at first 2.17 Å away) move about 0.1 Å outwards, and its nearest Te (at first 2.49 Å away) moves about 0.3 Å inwards. At a charge of −2, its 3 nearest S (at first 2.17 Å away) move by up to 0.1 Å outwards and 0.1 Å inwards, and its nearest Te (at first 2.49 Å away) moves about 0.25 Å inwards. At a charge of +1, with one unpaired electron and 60% of the atoms' spin on one Te and two S, one Te atom nearby moves 2.5 Å, into the empty site, and then has 3 S at 2.48 to 2.61 Å. At a charge of +2, one Te atom nearby moves 2.1 Å, into the empty site, and then has 3 S at 2.44 to 2.53 Å.", "These energies put the crystal 50 meV per atom above its competing phases of other formulas, so it is taken as level with them, which narrows the chemical potentials' range or fixes them.", "At a charge of +1 the defect can capture an electron from the conduction-band bottom, which frees 1.28 eV. The atoms then move, by 6.7 amu^½ Å in mass-weighted distance, and give 0.49 eV to phonons, so the emission peaks at 0.78 eV. Of that relaxation, 0.06 eV is the correction for the cell's size, mostly for the ions' polarisation beyond it. The motion and its forces are only those within the cell. By the forces that set off that motion, the phonons' mean energy is 21 meV, and so the Huang–Rhys factor is 24. That makes the band 0.24 eV wide at half its height in the cold, and 0.38 eV at 300 K. The two states' parabolas cross 0.31 eV up, which is the classical barrier to capture without light. Any error in HSE06's gap passes into these energies. This capture is at the level (+1/0), 0.57 eV above the valence-band top and 1.28 eV below the conduction-band bottom. That isn't among the levels above, since the state at a charge of 0 misses being stable by 0.01 eV where it comes nearest. In that state, one Te atom nearby moves 2.9 Å, into the empty site, and then has 3 S at 2.59 to 2.66 Å and 1 Zn at 2.85 Å. Stiff modes rule the phonons' mean energy, so the Huang–Rhys factor is a lower bound. In our tests in GaN, this method's emission peaks were 0.15 to 0.9 eV too low.", "At a charge of −2 or above, the vacancy's holes can bond the anions around it in many ways. So further starting structures brought those anions together, or moved one towards the empty site. The most promising new structures, if any, were also relaxed in r²SCAN, and count where it finds them clearly lower. A still lower one isn't ruled out. That near the valence-band top, and at so high a charge, (+2/+1) may not lie in the gap at all, given the error of the correction for the cell's size.", "The closed shell at a charge of −4 didn't come out stable, but may be, since in r²SCAN the size correction and the valence-band top's move to HSE06's come to over two thirds of its level's height.", "These numbers aren't settled, and are only for information. With the Fermi level at the valence-band top, the formation energy came out at 4.57 eV at a charge of −1 and 4.60 eV at −2. Counted from the valence-band top, the runs put the level (+1/−2) at 0.56 eV and the level (−2/−3) at 1.57 eV. In mid-gap the formation energy came out at 2.75 eV.", "No growth is in equilibrium with so unstable a crystal. Its own atoms' chemical potentials are on average 0.05 eV higher than those that are used, and one element's may be many times that, which would shift the formation energies, but not the levels.", "The size correction reaches 4.0 eV, so the energy at a charge of −3 and −4 is less sure. The level (+2/+1) lies inside r²SCAN's own valence band, and would leave the gap if it moved with that edge to HSE06's. At a charge of +1 and +2 it has in effect become Te on Si's site beside a vacancy of Te. No barrier to that change was calculated, so a plain vacancy may persist, with other levels. Only the nearest neighbours are listed, so longer bonds may be left out."], "on_the_method": {"known_error": "This sort of defect wasn't checked systematically, but donors' levels deeper than 0.1 eV were 0.4 eV from measured ones on average, and anion vacancies' 0.6 eV; formation energies were 0.5 eV off for Schottky and Frenkel pairs, nearly all in halides, and a like calculation of neutral oxygen vacancies was 0.8 eV off."}}, "run_times": {"this_property": ["Our DFT code, r²SCAN single point (8 atoms, 60 k-points): 8 s on 4 vCPUs (AMD EPYC).", "Our DFT code, HSE06 single point with band energies (8 atoms, 100 k-points, bands at 3 k-points): 75 s on 16 vCPUs (AMD EPYC).", "Our DFT code, r²SCAN single point with band energies (8 atoms, 128 k-points, bands at 4 k-points): 14 s on 4 vCPUs (AMD EPYC).", "Our DFT code, r²SCAN DFPT Γ-point phonons, permittivity and Born charges with their ground state (8 atoms, 128 k-points, further k-points of its own for the field's response): 55 s on 16 vCPUs (AMD EPYC).", "pydefect, finite-size charge corrections, 38 runs: 2 to 3 s each on 4 vCPUs, summing to 88 s.", "Its runs, timed or not, include those on the perfect crystal, and any on an element, but not those behind its hull of competing phases."]}}